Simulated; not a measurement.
{"fragment": "MoN(PF3)", "formula": "MoPNF3", "face": "β-Mo₂N(001)", "about": "Part of a network of reactions for the thermal atomic layer deposition of Mo2N on itself. The slab was cut from the crystal at rev-vdW-DF2's lattice (a = 4.244, c = 7.987 Å), and is 10.3 Å thick, with its lowest 67% of atoms held and Mo and N outermost. In rev-vdW-DF2 it had the lowest surface energy of 12 endings with the film's own formula, of 8 low-index faces that aren't polar, each in its smallest cell. In rev-vdW-DF2's tests of this slab with Cl, CO and an adatom, a finer k-mesh than the energies' moved an energy of adsorption by up to 0.03 eV (1.3%), a wider cell (where the site was the same) by 0.01 eV (0.4%), and more held layers by 0.01 eV (0.6%), where the percentages are of those energies' mean size. In rev-vdW-DF2 3.5% of the bulk crystal's phonon modes are imaginary, down to 125i cm⁻¹, so it may distort, though this slab didn't. By that functional's static energies this ending would take up more N wherever the film is stable, so a lone fragment here binds to a face that would probably be partly covered. Vibrations are taken on a rigid slab, so by the reduced mass the stretch of a bond to one of its N, other than H's, can be a quarter or more too low. The film is taken to be this form of the crystal, though it may grow in another, or be amorphous.", "method": "Plane-wave PAW DFT. rev-vdW-DF2 made the structures and vibrations, from starts that learned potentials proposed, and r²SCAN+rVV10, optB88-vdW and RPBE are single points on those structures. optB88-vdW is close kin to rev-vdW-DF2, so their agreement shows little, and RPBE has no dispersion, so it binds large fragments too weakly. A star marks what is adsorbed. Each fragment is alone in its cell on a clean face, where a film that grows is crowded and rough. Energies are electronic, with no zero-point energy unless they say so. The slab is Mo72N36, with its lowest 72 atoms held, in a cell of 1.08 nm² by 27.5 Å, with a dipole correction. Its k-mesh is 2×2 shifted for structures and 3×3 shifted for energies, which are extrapolated from a Gaussian smearing of 0.2 eV. Each energy had a search for lower electronic states. rev-vdW-DF2's also tested for a magnet, and the other methods have spin only where it found one. Free molecules and solids were relaxed in rev-vdW-DF2 too, in cells and meshes of their own, and each method has one cutoff for them and the slab. Atoms count as bonded within 1.22 times the sum of their covalent radii plus 0.1 Å, and hollows of different stacking aren't told apart. Wavenumbers are with the slab held still, so by the reduced mass the stretch of a bond to one of its atoms is too low, by up to about half where that atom is much the lighter.", "search": "The learned potential PET-MAD relaxed 112 starts, which were made by docking it at random sites. It then tried 96 changes to the lowest. Another learned potential relaxed 144 more starts. DFT relaxed 6 of the proposed structures. Its state came from none of those searches' starts, but from a second search or a saddle's descent.", "known_errors": ["Against 9 binding energies of H, O and small molecules on Ru, Rh and Ir, derived from measurements, the mean absolute error was 0.33 eV (29% of the mean size) in rev-vdW-DF2, 0.49 (43%) in r²SCAN+rVV10, 0.33 (29%) in optB88-vdW and 0.29 (25%) in RPBE. In rev-vdW-DF2, all of them were too strong. RPBE's error is mostly that of NH₃ and two alkanes, which it binds too weakly or not at all. In rev-vdW-DF2, 7 differences between them of over 0.2 eV (0.61 on average) were 25% off, and 100% had the right sign. So rev-vdW-DF2 missed our pass mark (0.2 eV and 25%, with differences under 50% off and 85% right in sign). Trends between faces are barely tested. No measured case had a halogen, a precursor or a large ligand, or was on Mo or a compound.", "In all 26 whole reactions that were checked against tabulated enthalpies (of metal halides, carbonyls and RuO₄), all four methods put the way from the gaseous precursor to the film too far uphill, by a mean 1.6 to 1.9 eV a molecule (47% to 57% of the mean size). Their spread doesn't show this error, and how it's shared among the steps is unknown.", "A random 75 early fragments were searched again, about three times as hard and from another seed. In rev-vdW-DF2 that found a state over 0.1 eV lower (3% of a mean formation energy) in 6 of them, by at most 0.8 eV. The larger ones among them had had about 50 to 65 starts on PET-MAD, where later ones have 112."], "first_starts_that_became_something_else_on_PET-MAD": {"Mo(PF2)NF*": 11, "Mo(PF)NF* + F*": 10, "Mo(PF2)N* + F*": 9, "Mo(PF)N* + 2 F*": 3, "others": 8}, "formation_energy_eV": {"reaction": "Mo(solid) + 3 HF(g) + PH3(g) + NH3(g) → MoN(PF3)* + 4.5 H2(g)", "rev-vdW-DF2": -1.64, "r²SCAN+rVV10": -1.83, "optB88-vdW": -1.95, "RPBE": -0.04, "range": "1.91 eV, 140% of their mean size (0.31 eV without RPBE)", "signs": "agree"}, "in_rev-vdW-DF2": {"bonded": "Mo to 4 Mo; P to 1 Mo; N to 2 Mo", "bonds_to_the_slab_Å": {"Mo1–Mo(s)": [2.41, 2.52, 3.04, 3.13], "P3–Mo(s)": [2.36], "N6–Mo(s)": [2.08, 2.12]}, "own_bonds_Å": {"F2–P3": 1.61, "P3–F4": 1.6, "Mo1–F5": 2.28, "P3–F5": 1.73, "Mo1–N6": 1.83}, "bader_charge_e": -0.86, "bader_charges_e": {"Mo1": 0.81, "F2": -0.82, "P3": 1.88, "F4": -0.79, "F5": -0.79, "N6": -1.17}, "work_function_eV": {"clean": 4.15, "with_it": 4.49}, "d_band_centre_of_the_bonded_atoms_when_clean_eV": -0.31, "largest_move_of_a_slab_atom_Å": 0.25, "wavenumbers_cm-1": "28 73 96 151 160 166 178 194 223 286 313 353 435 452 490 716 729 766", "poses_and_their_eV_above_it_on_the_structures_mesh": [["Mo to 4 Mo; P to 1 Mo; N to 2 Mo", 0.0], ["Mo to 4 Mo and 1 N; F to 1 Mo; N to 2 Mo", 0.09], ["Mo to 4 Mo and 1 N; N to 2 Mo", 0.13], ["Mo to 4 Mo; N to 2 Mo", 0.14], ["Mo to 3 Mo and 1 N; F to 1 Mo (×2); P to 1 Mo; N to 1 Mo", 0.18]], "structure_Å": "Mo1 0.00 0.00 1.46; F2 3.05 1.77 2.51; P3 1.85 2.71 2.00; F4 1.97 3.69 3.26; F5 0.64 1.75 2.77; N6 -0.04 -1.83 1.34; Mo(s) -1.46 -2.24 -0.17; Mo(s) 1.42 0.69 -0.37; Mo(s) -1.75 0.64 -0.23; Mo(s) 1.32 -2.18 -0.19; Mo(s) 1.49 3.57 -0.17"}, "notes_on_the_results": {"doubts": ["It has a ligand that touches its Mo only by another atom than the usual P, which is 3.33 Å away."]}, "run_times": ["a search for a fragment's poses with the learned potential PET-MAD (114 atoms): 1,669 s on 16 vCPUs (Intel Xeon).", "relaxations with a learned potential, and not DFT (114 atoms): 31 s on one shared H100.", "rev-vdW-DF2 relaxation of a slab, 7 runs (108 to 114 atoms): 56 to 841 s each on 16 vCPUs (AMD EPYC, Intel Xeon).", "rev-vdW-DF2 single point on a slab, with a search for lower electronic states, 4 runs (108 to 114 atoms): 31 to 1,487 s each on 16 vCPUs (AMD EPYC, Intel Xeon).", "r²SCAN+rVV10 single point on a slab, with a search for lower electronic states, 2 runs (108 to 114 atoms): 227 to 552 s each on 16 vCPUs (AMD EPYC, Intel Xeon).", "optB88-vdW single point on a slab, with a search for lower electronic states, 2 runs (108 to 114 atoms): 95 to 151 s each on 16 vCPUs (Intel Xeon).", "RPBE single point on a slab, with a search for lower electronic states, 2 runs (108 to 114 atoms): 122 to 232 s each on 16 vCPUs (Intel Xeon).", "rev-vdW-DF2 force constants of an adsorbate by finite differences in the DFT code (114 atoms): 806 s on 16 vCPUs (AMD EPYC)."]}